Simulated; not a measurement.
{"formula": "ZnIrTaO6", "space_group": "P4_2nm", "property": "lattice thermal conductivity", "of": {"temperature_K": 300}, "method": {"name": "the phonons' Boltzmann equation with three-phonon, four-phonon and isotope scattering but none by spins, and wave-like tunnelling between branches, on forces from r²SCAN", "program": "The DFT code, phono3py 4.13 and FourPhonon 1.3, with our own scripts for the force constants (and the DFT code for the ground state's spin–orbit coupling)", "known_error": "In our test of r²SCAN near 300 K on 44 crystals that are bonded in three dimensions, it lay typically 13% above single crystals' measured values and 50% above polycrystals', and one in ten was off by a factor of 2. None of those was a metal or a magnet, or held hydrogen."}, "notes": ["The crystal is taken as perfectly ordered, and any mixing of its elements on one kind of site, as in a solid solution, would usually lower the conductivity, and greatly if their masses differ widely.", "The conductivity is a mean over directions, for the perfect lattice as it is at 0 K, whether or not that survives to this temperature.", "The force constants were fitted to the forces in 40 randomly displaced supercells, with Born charges found by perturbation theory with PBEsol+U, on the crystal as relaxed in that, with a U of 2.5 eV on Ir.", "The forces are those of the antiferromagnetic state that was calculated, at 0 K. Heat that the spins carry is left out, and so is their scattering of phonons. That scattering would lower the lattice's part, above all where the spins are disordered. In our test at 300 K, MnF₂, MnO and MnTe, and NiO and Fe₂O₃ with a U, came out at 0.7 to 1.4 times their measured conductivities, but Cr₂O₃ at 3.4 times.", "The strongest bonds set the cubic forces' share, which says little of a loosely held atom.", "The carriers' medians are weighted by the heat that each mode carries, and that of the free path needn't be the product of the other two. These medians follow whichever modes still carry the heat, so more scattering can raise them.", "Branches are counted from the lowest at each wavevector.", "The phonons' mesh has 405 wavevectors, and a listed mode's share of the heat is that of all its equivalent wavevectors together. The modes nearest Γ also stand for the longer waves that the mesh misses, so their shares, and those of the lowest frequencies, depend on the mesh.", "Tunnelling between branches is in the conductivity, and is left out of the shares of the heat and of the medians.", "The heat capacity and the diffusivity too are the vibrations' alone.", "Wavevectors q are in the reciprocal axes of the conventional cell.", "The values leave out spin–orbit coupling.", "The remaining notes are on the crystal's structure and ground state.", "The magnetic orders were compared without spin–orbit coupling, which is strong on Ir, and can change which is lowest.", "r²SCAN can choose the wrong magnetic order, or give one to a crystal that really has none."], "caution": "The crystal's structure or ground state is in some doubt; see the notes after the results.", "values": {"conductivity_W_per_m_K": 5.4, "conductivity_by_axis_W_per_m_K": {"a": 5.5, "b": 5.5, "c": 5.1}, "isotopically_pure_conductivity_W_per_m_K": 5.4, "conductivity_in_100_nm_grains_W_per_m_K": 3.7, "conductivity_by_axis_within_one_100_nm_grain_W_per_m_K": {"a": 3.9, "b": 3.9, "c": 3.3}, "frequency_below_which_heat_is_carried_in_100_nm_grains_cm-1": {"50%": 74, "90%": 215}, "percent_of_heat_by_the_lowest_three_branches_in_100_nm_grains": 57, "lattice_thermal_diffusivity_mm2_per_s": 1.9, "isochoric_heat_capacity_MJ_per_m3_K": 2.84, "heat_carriers": {"median_free_path_nm": null, "median_speed_km_per_s": 2.8, "median_lifetime_ps": null, "percent_of_heat_capacity_that_carries_half_the_heat": null}, "frequency_below_which_heat_is_carried_cm-1": {"50%": 60, "90%": 173}, "percent_of_heat_by_frequency_cm-1": {"0 to 50": 46, "50 to 100": 32, "100 to 150": 9, "150 to 200": 5, "200 to 250": 2, "250 to 300": 2, "over 300": 4}, "percent_of_heat_by_branch": {"1": 32, "2": 17, "3": 20, "4": 4, "5": 7, "6": 2, "7 to 54": 18}, "modes_that_carry_the_most_heat": [{"branch": 3, "at": "q = (1/9, 0, 0)", "equivalent_wavevectors": 4, "frequency_cm-1": 43, "speed_km_per_s": 5.3, "lifetime_ps": null, "percent_of_heat": null}, {"branch": 1, "at": "q = (1/9, 0, 0)", "equivalent_wavevectors": 4, "frequency_cm-1": 26, "speed_km_per_s": 3.1, "lifetime_ps": null, "percent_of_heat": null}, {"branch": 3, "at": "q = (1/9, 0, 1/5)", "equivalent_wavevectors": 8, "frequency_cm-1": 64, "speed_km_per_s": 5.7, "lifetime_ps": null, "percent_of_heat": null}, {"branch": 1, "at": "q = (1/9, 0, 1/5)", "equivalent_wavevectors": 8, "frequency_cm-1": 31, "speed_km_per_s": 2.8, "lifetime_ps": null, "percent_of_heat": null}, {"branch": 1, "at": "q = (1/9, 1/9, 1/5)", "equivalent_wavevectors": 8, "frequency_cm-1": 32, "speed_km_per_s": 2.5, "lifetime_ps": null, "percent_of_heat": null}, {"branch": 2, "at": "q = (0, 0, 1/5)", "equivalent_wavevectors": 2, "frequency_cm-1": 23, "speed_km_per_s": 3.1, "lifetime_ps": null, "percent_of_heat": null}, {"branch": 1, "at": "q = (0, 0, 1/5)", "equivalent_wavevectors": 2, "frequency_cm-1": 23, "speed_km_per_s": 3.1, "lifetime_ps": null, "percent_of_heat": null}, {"branch": 1, "at": "q = (1/9, 1/9, 0)", "equivalent_wavevectors": 4, "frequency_cm-1": 23, "speed_km_per_s": 2.0, "lifetime_ps": null, "percent_of_heat": null}], "heat_capacity_weighted_anharmonic_linewidth_percent_of_frequency": 2.4, "cubic_forces_at_classical_thermal_displacements_percent_of_harmonic": 15, "four_phonon_percent_of_heat_carrying_phonons_scattering": 7, "tunnelling_percent_of_conductivity": 8}, "structure": {"cell": {"a": 4.644, "c": 9.282}, "sites": [["Zn", "2a", 0, 0, 0], ["Ir", "2a", 0, 0, 0.3325], ["Ta", "2a", 0, 0, 0.6649], ["O", "4c", 0.1905, 0.1905, 0.4996], ["O", "4c", 0.1996, 0.1996, 0.1742], ["O", "4c", 0.2091, 0.2091, 0.823]], "relaxed_in": "r²SCAN", "starting_structure": "a calculated one from the Alexandria database"}, "ground_state": {"method": "r²SCAN", "program": "The DFT code, and the DFT code for spin–orbit coupling, in r²SCAN's locally collinear form", "energy_above_hull_meV_per_atom": 70, "magnetic_order": "antiferromagnetic"}, "notes_on_the_results": {"notes": ["In a piezoelectric crystal single modes' lifetimes are sensitive to the dynamical quadrupoles, which are left out. So the listed modes have no lifetimes or shares of the heat, and only the speed is given for the carriers.", "The conductivity would be 7% higher without four-phonon scattering, and unchanged in the relaxation-time approximation.", "Our own correction for the longest sound waves, which phono3py's mesh samples poorly, gives 15% of the conductivity.", "The grains' walls are taken to scatter every phonon. The conductivity in grains includes 0.43 W/(m K) of tunnelling, which was calculated again with the walls' scattering added to the modes' widths. The values by axis within one grain include tunnelling.", "Tunnelling isn't calculated again for the mean values without four-phonon scattering and with one isotope of each element, but is held at 0.42 W/(m K).", "By the fitted force constants, the lowest optical mode at Γ is 73 cm⁻¹, moving the atoms mostly perpendicular to c, with 63% of its kinetic energy on Ta, 21% on Ir and 10% on Zn; and the lowest mode of the waves that double the cell, at Z, is 52 cm⁻¹, moving the atoms mostly perpendicular to c, with 40% of its kinetic energy on Ta, 29% on Ir, 19% on Zn and 12% on O. A mode can be low because its atoms are heavy, so these shares needn't show which atom is held most loosely.", "A separate calculation of its harmonic spectrum, by frozen waves, found no imaginary mode at its own wavevectors.", "The remaining notes are on the crystal's structure and ground state.", "Without a U, the gap in r²SCAN of a compound with moments on an open d shell can be several times too narrow.", "By the formula's charges, its Ir has four 5d electrons, and in an octahedron spin–orbit coupling usually leaves such an ion with no moment (J = 0). So the real crystal may well have no moments on Ir, and no order of them. In our tests K₂OsBr₆ and Ba₂YIrO₆ kept their moments even with the coupling, though both are really non-magnetic (Warzanowski et al., doi:10.1103/PhysRevB.108.125120, 2023; and Hammerath et al., arXiv:1707.06027, 2017).", "The two runs' gaps are 0.36 eV with the coupling and 0.34 eV without it. The gap with the coupling is given as it stands, so its difference from the ground state's own gap includes the change of PAW data.", "With spin–orbit coupling, Ir's spin density can point many ways within each atom, and r²SCAN has no unique form for that. The run with it takes the locally collinear form, which follows the spin's direction at each point. The gap and Ir's spin can depend strongly on that choice, and on the code. The projected form, which is the DFT code's default and takes only the spin along one axis, tends to give narrower gaps, and the multicollinear form wider ones. None is known to be the most accurate."]}, "run_times": {"this_property": ["Drawing of randomly displaced supercells: 3 s on 4 vCPUs (Intel Xeon).", "r²SCAN single point, 42 runs (spin-polarised): from 2.1 min (108 atoms, 24 k-points) to 12 min (180 atoms, 16 k-points) on 16 vCPUs (Intel Xeon), summing to 4.0 h.", "r²SCAN single point, 2 runs (180 atoms, 48 k-points, spin-polarised): 11 to 17 min each on 32 vCPUs (Intel Xeon).", "PBEsol+U single point, 6 runs (36 atoms, 32 k-points, spin-polarised): 34 s to 1.7 min each on 4 vCPUs (Intel Xeon), summing to 5.7 min.", "PBEsol+U single point, 2 runs (36 atoms, spin-polarised): 22 s (100 k-points) and 25 s (128 k-points) on 16 vCPUs (Intel Xeon).", "PBEsol+U search for the lowest filling of the orbitals (36 atoms, 9 k-points, spin-polarised, light settings): 80 s on 4 vCPUs (Intel Xeon).", "PBEsol+U relaxation (36 atoms, 75 k-points, spin-polarised, 6 steps): 39 s on 16 vCPUs (Intel Xeon).", "PBEsol+U single point with band energies, 3 runs (36 atoms, 100 k-points, spin-polarised): from 26 s (bands at 7 k-points) to 47 s (bands at 35 k-points) on 16 vCPUs (Intel Xeon), summing to 2.0 min.", "PBEsol+U DFPT permittivity and Born charges with their ground state (36 atoms, 100 k-points, further k-points of its own for the field's response, spin-polarised): 3.1 min on 16 vCPUs (Intel Xeon).", "phono3py and FourPhonon, phonon Boltzmann transport with three-phonon scattering and randomly sampled four-phonon processes, after a fit of force constants to given forces (18 atoms, 405 three-phonon q-points): 2.6 min on 16 vCPUs (AMD EPYC).", "Together these used 81 vCPU-hours."]}}